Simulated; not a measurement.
{"formula": "YAgGa", "space_group": "P-62m", "property": "plasma frequency and Fermi velocity", "method": {"name": "r²SCAN", "program": "The DFT code and BoltzTraP2 26.3.1", "known_error": "In our tests on 28 metals, its plasma frequencies missed the measured ones by 13% in the median and were mostly too high, most of all in the magnets Fe and FeSn, at 1.7 and 2.6 times the measured."}, "notes": ["BoltzTraP2 interpolated the bands from 252 irreducible k-points. The sums over the Fermi surface are at 300 K, without spin–orbit coupling. The plasma frequency is Drude's, unscreened. All electrons are taken to have one mean free path λ, which isn't calculated. Correlations that make electrons heavier are left out."], "caution": "The crystal's structure or ground state is in some doubt; see the notes after the results.", "values": {"plasma_frequency_eV": 3.83, "rms_fermi_velocity_1e5_m_per_s": 4.63, "resistivity_times_mean_free_path_1e-16_ohm_m2": 16.5, "lowest_plasma_frequency_eV": 3.07, "highest_plasma_frequency_eV": 5.01, "resistivity_times_mean_free_path_along_best_axis_1e-16_ohm_m2": 10.2, "resistivity_times_mean_free_path_along_worst_axis_1e-16_ohm_m2": 23.8}, "structure": {"cell": {"a": 7.155, "c": 4.233}, "sites": [["Y", "3f", 0.4219, 0, 0], ["Ag", "3g", 0.7567, 0, 0.5], ["Ga", "1a", 0, 0, 0], ["Ga", "2d", "1/3", "2/3", 0.5]], "relaxed_in": "r²SCAN", "starting_structure": "a calculated one from the Alexandria database"}, "ground_state": {"method": "r²SCAN", "program": "dft", "energy_above_hull_meV_per_atom": 32, "magnetic_order": "none"}, "notes_on_the_results": {"notes": ["The plasma frequency is 3.07 eV in the ab plane and 5.01 along c, with a root mean square of 3.83. On their own k-mesh, these sums have 0.55 states per eV and atom at the Fermi level.", "The resistivity times λ is 23.8 × 10⁻¹⁶ Ω m² in the ab plane and 10.2 along c, with a harmonic mean of 16.5.", "The remaining notes are on the crystal's structure and ground state.", "The crystal lies 32 meV per atom above another structure of this formula, one built by analogy with a form of CeAgGa, in space group Imm2."]}, "run_times": {"this_property": ["r²SCAN single point with band energies, 2 runs (9 atoms, 324 k-points): 40 s (bands at 48 k-points) and 57 s (bands at 108 k-points) on 4 vCPUs (Intel Xeon).", "r²SCAN single point with band energies, 3 runs (9 atoms, 324 k-points): from 23 s (bands at 252 k-points) to 31 s (bands at 320 k-points) on 16 vCPUs (Intel Xeon), summing to 84 s.", "BoltzTraP2, band interpolation and Boltzmann transport, 3 runs (9 atoms, 6 bands): from 5 s (48 irreducible k-points) to 5 s (252 irreducible k-points) on 4 vCPUs (AMD EPYC), summing to 15 s.", "Together these used 30 vCPU-minutes."]}}